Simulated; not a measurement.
{"formula": "Y4Co4Ga", "space_group": "C2/m", "property": "Bader charges", "method": {"name": "r²SCAN, with Bader's analysis of the density", "program": "our DFT code", "known_error": "In our tests on over 100 crystals, our DFT code's and VASP's mean charges of an element differed by 0.01 e in the median, and by about 0.3 e at most, in perchlorates, where our DFT code's match a calculation with all the electrons."}, "notes": ["Sites are numbered by element in the order of the structure's list, and are given only where an element's atoms differ by 0.05 e or more.", "A Bader charge is not an oxidation state: in a salt it's usually smaller, and in an alloy it also counts how the atoms share the space.", "Our own script averages the atoms' charges, and gives any maximum of the density on a bond between two like atoms of a non-metal or metalloid to those atoms.", "Electrons between the atoms, as in an electride, count as an atom's unless the density has a maximum there.", "The remaining notes are on the crystal's structure and ground state.", "r²SCAN puts the magnetic metals Cr, Fe and Co too low in energy beside many of their compounds, so one that has been made can seem unstable, most of all where that element is among its competing phases.", "r²SCAN can give a metal moments that are too large, or that the real one lacks, and can choose the wrong order."], "caution": "The crystal's structure or ground state is in some doubt; see the notes after the results.", "structure": {"cell": {"a": 10.228, "b": 4.234, "c": 8.598, "beta": 108.3}, "sites": [["Y", "4i", 0.112, 0, 0.3807], ["Y", "4i", 0.2319, 0, 0.8366], ["Co", "4i", 0.4211, 0, 0.3746], ["Co", "4i", 0.4689, 0, 0.131], ["Ga", "2a", 0, 0, 0]], "relaxed_in": "r²SCAN", "starting_structure": "a calculated one from the Materials Project"}, "values": {"mean_charges_e": {"Y": 1.47, "Co": -1.29, "Ga": -0.74}, "charges_of_unlike_sites_e": {"Co1": -1.55, "Co2": -1.03}, "mean_basin_volumes_Å3": {"Y": 17.2, "Co": 21.7, "Ga": 21.1}}, "ground_state": {"method": "r²SCAN", "program": "our DFT code", "energy_above_hull_meV_per_atom": 56, "magnetic_order": "ferromagnetic", "kind_of_order_is_decided_in_this_method": false}, "notes_on_the_results": {"notes": ["The remaining notes are on the crystal's structure and ground state.", "The magnetic order is undecided, since the lowest states are too close to rank with confidence."]}, "run_times": {"this_property": ["Our DFT code, r²SCAN single point with Bader charges (9 atoms, 576 k-points, spin-polarised): 63 s on 16 vCPUs (AMD EPYC)."]}}